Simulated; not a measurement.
{"formula": "Na3Ga(PO4)2", "space_group": "P-1", "property": "Bader charges", "method": {"name": "r²SCAN, with Bader's analysis of the density", "program": "our DFT code", "known_error": "In our tests on over 100 crystals, our DFT code's and VASP's mean charges of an element differed by 0.01 e in the median, and by about 0.3 e at most, in perchlorates, where our DFT code's match a calculation with all the electrons."}, "notes": ["Sites are numbered by element in the order of the structure's list, and are given only where an element's atoms differ by 0.05 e or more.", "A Bader charge is not an oxidation state: in a salt it's usually smaller, and in an alloy it also counts how the atoms share the space.", "Our own script averages the atoms' charges, and gives any maximum of the density on a bond between two like atoms of a non-metal or metalloid to those atoms.", "The remaining notes are on the crystal's structure and ground state.", "The gap in r²SCAN is typically 20 to 30% too narrow, by our tests."], "values": {"mean_charges_e": {"Na": 0.9, "Ga": 2.06, "P": 3.87, "O": -1.56}, "charges_of_unlike_sites_e": {"O1": -1.53, "O2": -1.6, "O3": -1.61, "O4": -1.6, "O5": -1.61, "O6": -1.55, "O7": -1.6, "O8": -1.52, "O9": -1.55, "O10": -1.55, "O11": -1.52, "O12": -1.55, "O13": -1.52, "O14": -1.53, "O15": -1.53, "O16": -1.6}, "mean_basin_volumes_Å3": {"Na": 8.8, "Ga": 7.7, "P": 2.8, "O": 16.2}}, "structure": {"cell": {"a": 8.79, "b": 8.865, "c": 9.233, "alpha": 89.29, "beta": 70.77, "gamma": 87.86}, "sites": [["Na", "2i", 0.0575, 0.076, 0.3219], ["Na", "2i", 0.073, 0.6624, 0.3872], ["Na", "2i", 0.1016, 0.2035, 0.9117], ["Na", "2i", 0.3078, 0.4103, 0.5709], ["Na", "2i", 0.3397, 0.7482, 0.6148], ["Na", "2i", 0.3517, 0.2622, 0.1852], ["Ga", "2i", 0.2518, 0.5797, 0.0125], ["Ga", "2i", 0.4759, 0.0785, 0.7472], ["P", "2i", 0.0315, 0.6007, 0.7897], ["P", "2i", 0.2798, 0.0975, 0.5139], ["P", "2i", 0.2863, 0.9101, 0.0496], ["P", "2i", 0.4668, 0.5755, 0.2353], ["O", "2i", 0.0353, 0.5578, 0.1442], ["O", "2i", 0.0996, 0.2772, 0.1542], ["O", "2i", 0.102, 0.5847, 0.6154], ["O", "2i", 0.1124, 0.8834, 0.1428], ["O", "2i", 0.1793, 0.2197, 0.4656], ["O", "2i", 0.1747, 0.6356, 0.8464], ["O", "2i", 0.2032, 0.9451, 0.5371], ["O", "2i", 0.2971, 0.0201, 0.9142], ["O", "2i", 0.3103, 0.157, 0.6599], ["O", "2i", 0.3176, 0.5305, 0.1943], ["O", "2i", 0.374, 0.7582, 0.9815], ["O", "2i", 0.3704, 0.986, 0.1512], ["O", "2i", 0.3806, 0.4123, 0.9093], ["O", "2i", 0.4272, 0.7338, 0.3113], ["O", "2i", 0.4521, 0.0864, 0.3862], ["O", "2i", 0.4965, 0.4605, 0.3464]], "relaxed_in": "r²SCAN", "starting_structure": "a measured one from the Crystallography Open Database"}, "ground_state": {"method": "r²SCAN", "program": "our DFT code", "energy_above_hull_meV_per_atom": 0, "magnetic_order": "none"}, "run_times": {"this_property": ["Our DFT code, r²SCAN single point with Bader charges (56 atoms, 72 k-points): 60 s on 16 vCPUs (AMD EPYC)."]}}